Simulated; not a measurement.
{"formula": "InCr(BF4)F2", "space_group": "P1", "property": "surface energy and band edges", "of": {"face": "(1 -1 1)", "terminations": ["F, with F at 0.20 Å and F at 0.93 Å beneath it as cut", "F, with CrF at 1.81 Å beneath it as cut"]}, "method": {"name": "r²SCAN+U (U = 1 eV on Cr) on a slab", "program": "dft"}, "notes": ["The cut isn't flat, but goes round some atoms.", "The cut breaks 4.4 In–F (2.22 to 2.27 Å) and 2.2 Cr–F (2.48 Å) bonds per nm², for the two new faces together.", "The slab's two sides differ, so its energy and stress are their means, and any pair of numbers is in the order of the terminations.", "With a U, the d or f electrons at a face may have several states, and no other was sought.", "The slab is bare and stoichiometric. A learned potential (PET-OMat) chose its cut.", "The remaining notes are on the crystal's structure and ground state.", "In our tests on five chlorides and bromides, the gap in r²SCAN with a U was up to 1.5 eV too narrow. We have tested no fluoride, whose gap may be several eV too narrow.", "r²SCAN+U can choose the wrong magnetic order, or give one to a crystal that really has none."], "caution": "Some of these results are doubtful; see the notes after them.", "structure": {"cell": {"a": 4.822, "b": 5.489, "c": 5.922, "alpha": 96.1, "beta": 100.01, "gamma": 104.5}, "sites": [["In", "1a", 0, 0, 0], ["Cr", "1a", 0.2692, 0.7944, 0.6004], ["B", "1a", 0.6797, 0.3293, 0.461], ["F", "1a", 0.0164, 0.8353, 0.3279], ["F", "1a", 0.459, 0.4487, 0.4368], ["F", "1a", 0.5255, 0.7656, 0.8785], ["F", "1a", 0.5902, 0.1038, 0.5623], ["F", "1a", 0.7515, 0.2659, 0.2523], ["F", "1a", 0.9331, 0.4835, 0.6244]], "relaxed_in": "r²SCAN+U (U = 1 eV on Cr)", "starting_structure": "a calculated one from the Alexandria database", "slab": {"atoms": 54, "thickness_A": 19.3, "surface_cell": {"a": 6.33, "b": 7.64, "gamma": 71.8}}}, "values": {"mean_surface_energy_J_per_m2": null, "ionisation_energy_eV": null, "electron_affinity_eV": null}, "ground_state": {"method": "r²SCAN+U", "program": "dft", "energy_above_hull_meV_per_atom": 92, "magnetic_order": "ferromagnetic", "kind_of_order_is_decided_in_this_method": false}, "notes_on_the_results": {"notes": ["As cut, the slab has an electric field inside, from a polar cut or from charge that passes between its sides, and it wasn't relaxed. Another termination of this face needn't have one. Such a field tilts a slab's levels, and makes its energy depend on its thickness. So its figures are unreliable, and none is given as a value.", "The remaining notes are on the crystal's structure and ground state.", "The lowest calculated mixture of competing phases rests on the fitted energy of Cr, with which that metal's compounds are usually off by 0.1 eV for each of its atoms, and seldom by over 0.3. Alloys and other metal-rich compounds of Cr are left out in r²SCAN+U, and one of them might lower the mixture.", "The magnetic order is undecided, since the lowest states are too close to rank with confidence.", "The gap depends on the order: in r²SCAN+U and on the same k-points, another state, with opposed spins and no net moment, has a gap that is 0.15 eV wider."], "on_the_method": {"known_error": "None applies, since it gives no value."}}, "run_times": {"this_property": ["The learned potential PET-OMat, first guess at the structure, which DFT may not use (9 atoms): 11 s on 4 vCPUs (Intel Xeon).", "The learned potential PET-OMat, screening and relaxations of candidate slabs, 6 runs (at most 96 atoms): from 1.8 min (1 face) to 7.5 min (12 faces) on 16 vCPUs (AMD EPYC), summing to 18 min.", "r²SCAN+U single point, 22 runs (spin-polarised): from 13 s (18 atoms, 60 k-points) to 18 min (54 atoms, 63 k-points, cell with vacuum) on 16 vCPUs (AMD EPYC), summing to 84 min.", "r²SCAN+U single point, 4 runs (9 atoms, spin-polarised): from 17 s (72 k-points) to 25 s (96 k-points) on 4 vCPUs (AMD EPYC), summing to 87 s.", "r²SCAN+U single point with band energies (9 atoms, 60 k-points, bands at 1 k-point, spin-polarised): 19 s on 4 vCPUs (AMD EPYC).", "HSE06 single point with band energies (9 atoms, 60 k-points, bands at 5 k-points, spin-polarised): 21 s on 16 vCPUs (AMD EPYC).", "Together these used 28 vCPU-hours.", "These runs were for 7 cuts of its faces together."]}}